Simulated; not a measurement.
{"formula": "Li3HoSb2", "space_group": "P-3m1", "property": "point defect", "of": {"defect": "O on Sb's site"}, "method": {"name": "r²SCAN supercell at one k-point, searched from several starting structures in PBEsol, corrected for its size, and set against HSE06's band edges", "program": "VASP 6.6.1, with our DFT code for the band edges and the permittivity, and pydefect 0.10.1 for the correction", "known_error": "Twenty donors' levels were 0.15 eV from measured ones on average, but the seven deeper than 0.1 eV were 0.4 off and the worst 1.4; formation energies were 0.5 eV off for Schottky and Frenkel pairs, nearly all in halides, and a like calculation of neutral oxygen vacancies was 0.8 eV off; those tests had no host whose gap r²SCAN closes."}, "notes": ["Charges from +1 to −1 were calculated, in a supercell of 54 atoms whose images lie 10.6 Å apart. There, at one mean-value k-point, away from Γ, VASP relaxed twelve defect structures with PBEsol, and then, with r²SCAN, the best at each charge that the defect held. A relaxation stops, often at its first step in the second functional, once it is predicted to gain under 4 meV more in the first or 8 meV in the second, and that gain is counted. One that runs out of steps may have up to 50 meV left. The size correction (after Kumagai and Oba) uses a static permittivity of 24 to 27 by axis, from our DFT code's perturbation theory with r²SCAN. That functional gives this crystal next to no gap, so the permittivity is a rough one, from a coarse k-mesh that avoids the points of high symmetry.", "O₂ is taken as no richer than at 1000 K and 1 bar, and all else is at 0 K.", "The remaining notes are on the crystal's structure and ground state.", "Ho is calculated as trivalent, with its 4f electrons held in the core, so their moment and levels are left out. Its PAW file is pslibrary's, regenerated with an added f projector that was set by agreement with VASP.", "The ground state's values with spin–orbit coupling are our DFT code's without it, plus the changes that VASP finds in r²SCAN, since our DFT code can't add it with our PAW files that hold 4f electrons in the core."], "caution": "Some of these results are doubtful; see the notes after them.", "structure": {"cell": {"a": 4.519, "c": 7.15}, "sites": [["Li", "1a", 0, 0, 0], ["Li", "2d", "1/3", "2/3", 0.1478], ["Ho", "1b", 0, 0, 0.5], ["Sb", "2d", "1/3", "2/3", 0.7469]], "relaxed_in": "r²SCAN", "starting_structure": "a calculated one from the Materials Project"}, "values": {"host_band_gap_eV": 0.14, "stable_charges": [1, 0], "transition_levels": [{"charges": "+1/0", "above_valence_band_eV": 0.07, "below_conduction_band_eV": 0.07}], "formation_energy_with_fermi_level_at_valence_band_top_eV": {"+1": 2.23, "0": 2.3, "-1": 2.78}, "formation_energy_with_fermi_level_in_mid_gap_eV": 2.3, "growth_for_these_energies": {"favours_the_defect": "most", "chemical_potentials_from_elements_at_0_K_eV": {"O": -6.45, "Sb": -2.61}, "in_equilibrium_with": ["solid Li₃Sb from the Materials Project", "solid Ho₂O₃ from the Materials Project", "solid LiHoSb (structure by analogy)"]}, "unpaired_electrons": {"+1": 0, "0": 1}}, "ground_state": {"method": "r²SCAN", "program": "our DFT code", "energy_above_hull_meV_per_atom": 0, "magnetic_order_without_4f_moments": "none"}, "notes_on_the_results": {"notes": ["Aligned by the mean electrostatic potential, HSE06's valence-band top lies 0.13 eV below r²SCAN's, and its conduction-band bottom 0.01 eV below r²SCAN's, whose gap is 0.02 eV with the supercell's settings. Since its bands meet or nearly do, r²SCAN's edges needn't be the same states as HSE06's, so whatever rests on them is rough. Spin–orbit coupling is left out, and may narrow that gap by up to a few tenths of an eV. The 4f electrons of Ho are held in the core, so any band edge, level or trapping that they would bring is left out. Unless it is said below, a deep level stays put while those edges move, so its depth changes by that edge's shift.", "No negative state was found to be stable in the gap (though the crossing (0/−1) lies only 0.34 eV inside the conduction band).", "At a charge of +1, it has 4 Li at 1.91 to 2.98 Å and 1 Ho at 2.07 Å, where Sb had 7 Li at 2.72 to 3.18 Å and 3 Ho at 3.15 Å (of which 3 Li are now 3.90 to 4.05 Å away and 2 Ho are now 4.20 Å away), and lies 1.3 Å off the site. At a charge of 0, with one unpaired electron and 42% of the atoms' spin on two Ho, it has 4 Li at 1.89 to 2.99 Å and 1 Ho at 2.04 Å, where Sb had 7 Li at 2.72 to 3.18 Å and 3 Ho at 3.15 Å (of which 3 Li are now 3.91 to 4.08 Å away and 2 Ho are now 4.19 Å away), and lies 1.4 Å off the site.", "At a charge of −1 it or the atoms near it can rearrange, but the best such structure that was found misses being stable by 0.34 eV where it comes nearest: it has 3 Ho at 2.20 Å, where Sb had 7 Li at 2.72 to 3.18 Å and 3 Ho at 3.15 Å (of which 7 Li are now 3.39 to 4.33 Å away), and lies 1.4 Å off the site.", "The level (+1/0) lies inside r²SCAN's own valence band, and would leave the gap if it moved with that edge to HSE06's. The level (+1/0) lies so near the valence-band top that the charge +1 may not be stable. Only the nearest neighbours are listed, so longer bonds may be left out.", "The remaining notes are on the crystal's structure and ground state.", "The ground state's bands, in r²SCAN, touch or overlap only slightly, and that functional can close a real gap."]}, "run_times": {"this_property": ["Our DFT code, r²SCAN single point, 2 runs (6 atoms): 8 s (100 k-points) and 14 s (384 k-points) on 4 vCPUs (Intel Xeon).", "Our DFT code, HSE06 single point with band energies (6 atoms, 144 k-points, bands at 3 k-points): 39 s on 16 vCPUs (Intel Xeon).", "Our DFT code, r²SCAN single point with band energies (6 atoms, 196 k-points, bands at 4 k-points): 10 s on 4 vCPUs (Intel Xeon).", "Our DFT code, r²SCAN DFPT permittivity and Born charges with their ground state (6 atoms, 75 k-points): 3.1 min on 4 vCPUs (Intel Xeon).", "Our DFT code, r²SCAN DFPT Γ-point phonons with their ground state (6 atoms, 75 k-points): 7.6 min on 4 vCPUs (Intel Xeon).", "pydefect, finite-size charge corrections, 10 runs: 2 s each on 4 vCPUs (Intel Xeon), summing to 20 s.", "Its runs, timed or not, include those on the perfect crystal, and any on an element, but not those behind its hull of competing phases."]}}